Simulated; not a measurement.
{"formula": "K2Li2TiS4", "space_group": "P4_2/mcm", "property": "relaxed structure and formation energy", "method": {"name": "r²SCAN", "program": "dft", "known_error": "On compounds other than oxides and halides in our tests, it missed measured formation enthalpies by 0.06 eV per atom and volumes by 1.6% on average. Its competing phases and elements may have used any of our builds. Put on one zero, their energies agreed within 0.13 meV per atom in nine of ten, but about one magnetic run in fifty ended in another state."}, "notes": ["A learned potential took the relaxation's first steps, and DFT finished it. No distortion of lower symmetry was looked for, except any that an order of spins or orbitals brings, so the crystal may be unstable against one.", "The hull is built from a list of measured and predicted phases of these elements, in the same method. Most of those were relaxed by a learned potential and then loosely by DFT, which in a few left the potential's cell as it was.", "In our tests the cohesive energies of 22 transition metals missed by 0.4 eV per atom on average, and a compound carries its elements' errors in proportion.", "Our list of phases has no other structure of this formula, so none was compared.", "The gap in r²SCAN is typically 20 to 30% too narrow, by our tests."], "structure": {"cell": {"a": 5.827, "c": 12.797}, "sites": [["K", "4i", 0.2584, 0.2584, 0], ["Li", "4e", 0, 0.5, 0.25], ["Ti", "2b", 0, 0, 0.25], ["S", "8o", 0.2248, 0.2248, 0.3507]], "relaxed_in": "r²SCAN", "before_relaxation": {"source": "a guess, made by putting other elements into another crystal's structure, and relaxing or resizing it with learned potentials", "space_group": "P4_2/mcm", "cell": {"a": 5.82, "c": 12.759}, "sites": [["K", "4i", 0.2595, 0.2595, 0], ["Li", "4e", 0, 0.5, 0.25], ["Ti", "2b", 0, 0, 0.25], ["S", "8o", 0.2245, 0.2245, 0.3517]]}}, "values": {"formation_energy_eV_per_atom": -1.573, "energy_above_hull_meV_per_atom": 0, "cohesive_energy_eV_per_atom": 3.95, "band_gap_eV": 2.52, "gap_is_direct": true, "least_direct_gap_eV": 2.52, "density_g_per_cm3": 2.05, "volume_Å3_per_atom": 24.14, "magnetic_order": "none", "dimensions_of_bonding": 3, "is_polar": false, "nearest_neighbours_Å": {"Ti–S": 2.26, "Li–S": 2.44, "K–S": 3.41}, "neighbours": {"K": "8 S (4 at 3.41 and 4 at 3.57 Å) [KS₈ cube]", "Li": "4 S at 2.44 Å and 2 Ti at 2.91 Å [LiS₄ tetrahedron, angles 98 to 116°]", "Ti": "4 S at 2.26 Å and 4 Li at 2.91 Å [TiS₄ tetrahedron]", "S": "1 Ti at 2.26 Å, 2 Li at 2.44 Å and 4 K (2 at 3.41 and 2 at 3.57 Å)"}, "shortest_distances_of_other_pairs_Å": {"K–Li": 3.81, "K–Ti": 3.84, "K–K": 3.98}, "lowest_mixture_of_other_formulas": [{"formula": "K2TiS3", "space_group": "C2/c", "share_of_atoms": 0.667, "formation_energy_eV_per_atom": -1.598, "structure_is_from": "the Materials Project"}, {"formula": "Li2S", "space_group": "Fm-3m", "share_of_atoms": 0.333, "formation_energy_eV_per_atom": -1.511, "structure_is_from": "the Materials Project"}], "energy_above_that_mixture_meV_per_atom": -5}, "notes_on_the_results": {"notes": ["Through its 4 S, Li shares edges with 2 Ti, and corners with 4 Li (Li–S–Li 115°). Through its 4 S, Ti shares edges with 4 Li. That count leaves out K.", "The formation energy is relative to bcc K, bcc Li, ω-Ti (lower in r²SCAN than its usual form) and orthorhombic S₈.", "The relaxed crystal is itself among the listed phases, one built by analogy with a form of K₂Ag₂TiS₄.", "No moments survive from a start with parallel spins.", "The band gap is direct, at X."]}, "run_times": {"relaxation_and_ground_state": ["The learned potential PET-MAD, first guess at the structure, which DFT may not use (18 atoms): 10 s on 4 vCPUs (AMD EPYC).", "r²SCAN single point, 2 runs (18 atoms): 10 s (100 k-points) and 18 s (32 k-points, spin-polarised) on 4 vCPUs (AMD EPYC).", "r²SCAN relaxation (18 atoms, 32 k-points, 5 steps): 14 s on 4 vCPUs (AMD EPYC).", "r²SCAN single point with band energies, 2 runs (18 atoms, 32 k-points): 11 s (bands at 11 k-points) and 21 s (bands at 25 k-points) on 4 vCPUs (AMD EPYC).", "Together these used 5.6 vCPU-minutes."]}}